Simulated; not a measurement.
{"formula": "SrGaPuO5", "space_group": "C2/c", "property": "refractive index and optical absorption", "method": {"name": "r²SCAN by independent particles, moved to HSE06's gap, without excitons, local fields, phonons or spin–orbit coupling", "program": "dft", "known_error": "We have no test on magnets, and in our tests on 54 other crystals with direct gaps over 1.2 eV, it missed the refractive index measured below the gap by 3% on average."}, "notes": ["Spin–orbit coupling, which is left out, splits a partly filled f shell, and may change the gap and this spectrum markedly.", "The onsets share the error of HSE06's gap. We have no test on such magnets, and in our tests on four magnetic dioxides of actinides HSE06 missed the measured gap by 0.3 eV on average.", "Coordinates of k are in the reciprocal axes of the conventional cell.", "The remaining notes are on the crystal's structure and ground state.", "A partly filled 5f shell has several states in r²SCAN, and a calculation can end in one that is up to 0.1 eV per atom above the lowest, with another gap and another ranking of the magnetic orders.", "r²SCAN puts the filled 5f levels of plutonium too high and the empty ones too low, so the real gap may be much wider than r²SCAN's, as it was by 1.5 to 2 eV in our tests of three dioxides.", "r²SCAN can choose the wrong magnetic order, or give one to a crystal that really has none."], "caution": "Some of these results are doubtful; see the notes after them.", "values": {"refractive_index_at_long_wavelengths": 1.99, "electronic_permittivity": 3.94, "refractive_index_at_589_nm": 2.06, "refractive_index_at_589_nm_by_polarisation": {"along b": 2.01, "at 12° from a": 2.03, "at 11° from c": 2.13}, "birefringence_at_long_wavelengths": 0.078, "birefringence_at_589_nm": 0.122, "abbe_number": null, "onset_of_direct_absorption_at_1_per_μm_eV": 2.85, "onset_above_band_gap_eV": 0.19, "onset_of_direct_absorption_at_10_per_μm_eV": 3.56, "direct_absorption_at_589_nm_per_μm": 0, "efficiency_of_an_ideal_solar_cell_0.5_μm_thick_by_direct_absorption_percent": 5.5}, "structure": {"cell": {"a": 7.071, "b": 9.588, "c": 7.748, "beta": 113.41}, "sites": [["Sr", "4e", 0, 0.3365, 0.25], ["Ga", "4e", 0, 0.6847, 0.25], ["Pu", "4a", 0, 0, 0], ["O", "4e", 0, 0.0813, 0.25], ["O", "8f", 0.1067, 0.2064, 0.6136], ["O", "8f", 0.1858, 0.4402, 0.9144]], "relaxed_in": "r²SCAN", "starting_structure": "a calculated one from the Alexandria database"}, "ground_state": {"method": "r²SCAN", "program": "dft", "energy_above_hull_meV_per_atom": 60, "magnetic_order": "ferromagnetic"}, "notes_on_the_results": {"notes": ["Every transition is moved up by 1.61 eV, which makes the least direct gap 2.71 eV, as in HSE06. The band gap in HSE06 is 2.67 eV, and without phonons nothing is absorbed between the two.", "The transition across r²SCAN's least direct gap, at the zone-boundary point k = (0, 1, 0), is forbidden or nearly so: its Kane energy 2|p|²/m is under 0.01 eV. No transition at that point up to 3.0 eV higher has a mean Kane energy of 1 eV.", "Some polarisation reaches 1 per μm at 2.79 eV, and at 3.37 eV all of them do, a spread of 0.58 eV. The first polarisation lies at 8° from c and the last perpendicular to the bc plane, 80° apart. In between, the strongest absorption falls back to 1.1 per μm, at 3.31 eV.", "Up to 10 eV, the mean ε₂, smoothed by 0.1 eV, has peaks of 1.8 at 3.8 eV, 4.0 at 6.2 eV, 3.3 at 7.4 eV and 3.2 at 8.8 eV.", "The mean index rises by 0.0669 from 656 to 486 nm, for an Abbe number of 15.8, which doesn't count, since the crystal absorbs at or near those wavelengths.", "Sunlight (AM1.5G) offers 4.3 mA/cm² above the band gap of 2.67 eV, of which a film 500 nm thick on a mirror, with no reflection at its front, absorbs 2.5. With only the radiative loss of a perfect absorber with that gap, a film's efficiency would be 5.5%. That is as uncertain as the absorption near the edge.", "The shift exceeds the gap that it corrects, so the strength of the absorption near the edge is uncertain. Where that absorption is strong, the index is uncertain too, even at long wavelengths. In a magnet one shift for all transitions is crude, and those within an ion's own shell, which colour many such crystals, are missing. With Pu, spin–orbit coupling could lower the edge by anything from almost nothing to about 1.2 eV, and no value from this spectrum is corrected for that. If p, d or f levels of Pu form a band edge, spin–orbit coupling mixes them, which can brighten a weak or forbidden transition, though not one that parity forbids, and can shrink the spread between polarisations. r²SCAN misplaces the f levels of Pu, so the transitions from or to them are unreliable.", "The remaining notes are on the crystal's structure and ground state.", "The ground state's moments on plutonium are the spins alone, without the orbital moments that spin–orbit coupling brings. The real moments on plutonium, and their order, may be quite different, or they may vanish."]}, "run_times": {"this_property": ["HSE06 single point with band energies, 2 runs (16 atoms, 30 k-points, bands at 4 k-points, spin-polarised): 9.2 to 52 min each on 16 vCPUs (Intel Xeon).", "PBEsol+U single point, 2 runs (16 atoms, 12 k-points, spin-polarised): 19 s to 1.9 min each on 4 vCPUs (Intel Xeon).", "PBEsol+U search for the lowest filling of the orbitals (16 atoms, 12 k-points, spin-polarised, light settings): 6.1 min on 4 vCPUs (Intel Xeon).", "r²SCAN single point with independent-particle optics (16 atoms, 240 k-points, 85 empty bands, k·p interpolation between the k-points, spin-polarised): 11 min on 32 vCPUs (Intel Xeon).", "r²SCAN single point with independent-particle optics (16 atoms, 240 k-points, 1 k-point for the optics, 56 empty bands, spin-polarised): 5.0 min on 16 vCPUs (Intel Xeon).", "Together these used 24 vCPU-hours."]}}